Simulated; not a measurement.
{"material": "Al(001) on TiSi-ended Ti₅Si₃(10−11) (Mn₅Si₃ structure)", "family": "metal films on ceramics with which they would react", "design": {"metal": "Al(001)", "substrate": "Ti5Si3(10-11):TiSi"}, "interface": "Al(001) on TiSi-ended Ti₅Si₃(10−11) (Mn₅Si₃ structure)", "metal_structure": "fcc", "model": "A clean film on a clean face, at 0 K. It is strained to a common cell with at least six of its atoms to a layer, and never to a smaller one or a multiple of that, even where the two lattices match, so it usually meets the face at many different sites. The work of adhesion is the work to part them, or twice the metal's surface energy if that is less. The contact angle follows from it by the Young–Dupré equation.", "method": "r²SCAN+rVV10 with PAW at 450 eV, in the DFT code. The learned potential PET-MAD searched for the face's reconstruction and the film's placing, and DFT relaxed the lowest that it found, with the ceramic's lower half held and the film's outer layers rigid. There is no dipole correction. Each material's crystal and surface energy, and an insulator's band edges, were calculated once beforehand, and aren't among this design's timed runs.", "check_against_measurements": {"summary": "This method failed its check. On 45 pairs that would react, changes in the work of adhesion were 1.3 J/m² from those of liquid drops, mostly read at second hand, where 0.45 was allowed and predicting none gives 0.94. Under half of the large changes had the right sign. The drops' works were divided by 0.78, for temperature. A real drop lies on the products of its reaction, while this film lies on the unreacted crystal. The angle was not scored, and the height and any barrier are unchecked.", "properties": {}}, "warnings": ["This face's ending names its highest atoms, or an ionic crystal's highest cation, which needn't make up its whole outer plane."], "work_of_adhesion_J_per_m2": 2.39, "work_to_part_J_per_m2": 2.7, "work_to_part_before_sides_relax_J_per_m2": 2.92, "work_to_part_by_PET_MAD_J_per_m2": 2.42, "given_back_as_sides_relax_J_per_m2": {"film": 0.09, "ceramic": 0.12}, "contact_angle_degrees": 0, "metal_surface_energy_J_per_m2": 1.2, "ceramic_surface_energy_mean_of_both_faces_J_per_m2": 2.6, "first_layer_above_highest_ceramic_atom_angstrom": 1.67, "first_layer_to_nearest_ceramic_atom": {"Al–Ti": {"least_angstrom": 2.63, "mean_angstrom": 2.73, "film_atoms": 8, "film_atoms_near_the_least": 8, "near_means_within_angstrom": 0.35}, "Al–Si": {"least_angstrom": 2.47, "mean_angstrom": 2.85, "film_atoms": 8, "film_atoms_near_the_least": 5, "near_means_within_angstrom": 0.35}}, "in_the_top_angstrom_of_a_cell_of_the_bare_face": "3 Ti and 3 Si", "area_angstrom2": 61.0, "film_principal_strains": [0.0292, -0.0686], "angle_as_laid_between_film_shortest_in_plane_bond_and_face_shortest_repeat_degrees": 47.9, "k_mesh": [4, 3, 1], "crystals": ["Ti₅Si₃ is indexed in P63/mcm, with a = 7.432 Å, c = 5.100 Å, as DFT relaxed it. It started from the Crystallography Open Database's entry 1541130, which PET-MAD relaxed first."], "structure_relaxed_by_PET_MAD": {"cell_angstrom": [[3.064, 6.771, 0.0], [-9.014, 0.0, 0.0], [0.0, 0.0, 29.918]], "elements": ["Ti", "Ti", "Si", "Ti", "Ti", "Si", "Ti", "Si", "Ti", "Ti", "Si", "Ti", "Ti", "Si", "Ti", "Si", "Ti", "Ti", "Si", "Ti", "Ti", "Si", "Ti", "Si", "Ti", "Ti", "Si", "Ti", "Ti", "Si", "Ti", "Si", "Ti", "Ti", "Si", "Ti", "Ti", "Si", "Ti", "Si", "Ti", "Ti", "Si", "Ti", "Ti", "Si", "Ti", "Si", "Al", "Al", "Al", "Al", "Al", "Al", "Al", "Al", "Al", "Al", "Al", "Al", "Al", "Al", "Al", "Al", "Al", "Al", "Al", "Al", "Al", "Al", "Al", "Al", "Al", "Al", "Al", "Al", "Al", "Al", "Al", "Al"], "positions_angstrom": [[-3.651, 2.605, 5.5], [1.181, 2.77, 5.7], [-3.85, 0.12, 5.846], [-1.268, 0.476, 5.846], [-5.739, 4.661, 6.399], [-7.718, 0.254, 6.165], [-2.682, 5.23, 6.44], [-1.295, 3.04, 6.533], [-5.732, 1.572, 7.215], [0.328, 4.964, 7.283], [-4.104, 3.46, 7.873], [-2.686, 1.252, 7.895], [0.307, 1.906, 8.243], [2.285, 6.273, 8.226], [-4.134, 5.951, 8.548], [-1.558, 6.375, 8.6], [-6.443, 3.924, 9.23], [-1.888, 3.914, 9.218], [-6.73, 1.439, 9.786], [-4.148, 1.856, 9.914], [0.384, 5.937, 10.229], [-1.565, 1.589, 10.231], [-5.594, 6.61, 10.554], [-4.212, 4.385, 10.652], [0.375, 2.909, 11.255], [-2.566, 6.251, 11.227], [2.013, 4.789, 11.834], [-5.62, 2.542, 11.888], [-2.561, 3.224, 12.242], [-3.686, 0.794, 12.243], [-1.092, 0.534, 12.575], [-7.527, 0.932, 12.666], [-0.311, 5.255, 13.311], [-4.776, 5.227, 13.219], [-0.637, 2.785, 13.909], [-7.08, 3.206, 13.91], [-5.571, 0.447, 14.251], [-4.47, 2.891, 14.202], [-2.578, 1.122, 14.569], [1.924, 5.692, 14.619], [-2.551, 4.286, 15.199], [-8.541, 0.762, 15.295], [-0.861, 6.153, 15.944], [0.586, 3.941, 16.072], [-5.389, 4.53, 16.119], [-6.532, 2.066, 16.132], [-4.021, 2.0, 16.611], [-1.403, 2.35, 16.426], [-2.27, 1.188, 18.473], [-0.708, 4.626, 18.274], [-3.372, 4.12, 18.1], [-5.897, 2.999, 18.39], [0.445, 2.138, 18.198], [-4.986, 0.281, 18.346], [-4.599, 6.464, 17.944], [1.893, 5.456, 18.083], [-0.354, 0.377, 20.249], [1.26, 3.782, 20.351], [-1.386, 2.924, 20.375], [-4.066, 2.146, 20.307], [-6.743, 1.189, 20.294], [0.062, 6.271, 20.382], [-2.543, 5.419, 20.368], [-5.153, 4.72, 20.321], [-2.202, 1.238, 22.423], [-0.67, 4.624, 22.423], [-3.307, 3.778, 22.423], [-5.943, 2.931, 22.423], [0.434, 2.085, 22.423], [-4.839, 0.392, 22.423], [-4.411, 6.317, 22.423], [1.966, 5.47, 22.423], [-0.332, 0.392, 24.418], [1.2, 3.778, 24.418], [-1.436, 2.931, 24.418], [-4.073, 2.085, 24.418], [-6.709, 1.238, 24.418], [0.096, 6.317, 24.418], [-2.541, 5.47, 24.418], [-5.177, 4.624, 24.418]]}, "structure_relaxed_by_DFT": {"cell_angstrom": [[3.064, 6.771, 0.0], [-9.014, 0.0, 0.0], [0.0, 0.0, 29.918]], "elements": ["Ti", "Ti", "Si", "Ti", "Ti", "Si", "Ti", "Si", "Ti", "Ti", "Si", "Ti", "Ti", "Si", "Ti", "Si", "Ti", "Ti", "Si", "Ti", "Ti", "Si", "Ti", "Si", "Ti", "Ti", "Si", "Ti", "Ti", "Si", "Ti", "Si", "Ti", "Ti", "Si", "Ti", "Ti", "Si", "Ti", "Si", "Ti", "Ti", "Si", "Ti", "Ti", "Si", "Ti", "Si", "Al", "Al", "Al", "Al", "Al", "Al", "Al", "Al", "Al", "Al", "Al", "Al", "Al", "Al", "Al", "Al", "Al", "Al", "Al", "Al", "Al", "Al", "Al", "Al", "Al", "Al", "Al", "Al", "Al", "Al", "Al", "Al"], "positions_angstrom": [[-3.651, 2.605, 5.5], [1.181, 2.77, 5.7], [-3.85, 0.12, 5.846], [-1.268, 0.476, 5.846], [-5.739, 4.661, 6.399], [-7.718, 0.254, 6.165], [-2.682, 5.23, 6.44], [-1.295, 3.04, 6.533], [-5.732, 1.572, 7.215], [0.328, 4.964, 7.283], [-4.104, 3.46, 7.873], [-2.686, 1.252, 7.895], [0.307, 1.906, 8.243], [2.285, 6.273, 8.226], [-4.134, 5.951, 8.548], [-1.558, 6.375, 8.6], [-6.443, 3.924, 9.23], [-1.888, 3.914, 9.218], [-6.73, 1.439, 9.786], [-4.148, 1.856, 9.914], [0.384, 5.937, 10.229], [-1.565, 1.589, 10.231], [-5.594, 6.61, 10.554], [-4.212, 4.385, 10.652], [0.392, 2.905, 11.238], [-2.558, 6.25, 11.203], [2.01, 4.788, 11.858], [-5.614, 2.54, 11.877], [-2.543, 3.218, 12.223], [-3.682, 0.791, 12.248], [-1.078, 0.536, 12.56], [-7.508, 0.915, 12.653], [-0.302, 5.249, 13.319], [-4.75, 5.209, 13.187], [-0.62, 2.783, 13.906], [-7.042, 3.162, 13.912], [-5.549, 0.453, 14.239], [-4.41, 2.874, 14.147], [-2.536, 1.082, 14.555], [1.963, 5.653, 14.564], [-2.527, 4.284, 15.177], [-8.514, 0.754, 15.251], [-0.864, 6.15, 15.933], [0.622, 3.928, 16.037], [-5.336, 4.499, 16.056], [-6.536, 2.016, 16.183], [-4.016, 1.996, 16.528], [-1.375, 2.341, 16.4], [-2.28, 1.189, 18.435], [-0.707, 4.644, 18.206], [-3.353, 4.018, 18.139], [-5.903, 3.019, 18.35], [0.457, 2.126, 18.154], [-4.97, 0.316, 18.308], [-4.549, 6.422, 17.932], [1.92, 5.454, 18.068], [-0.368, 0.39, 20.2], [1.216, 3.806, 20.27], [-1.425, 2.949, 20.293], [-4.092, 2.148, 20.241], [-6.749, 1.225, 20.248], [0.026, 6.29, 20.332], [-2.586, 5.446, 20.296], [-5.191, 4.72, 20.262], [-2.229, 1.246, 22.338], [-0.698, 4.632, 22.338], [-3.334, 3.786, 22.338], [-5.97, 2.939, 22.338], [0.407, 2.093, 22.338], [-4.866, 0.4, 22.338], [-4.438, 6.325, 22.338], [1.939, 5.478, 22.338], [-0.359, 0.4, 24.333], [1.173, 3.786, 24.333], [-1.463, 2.939, 24.333], [-4.1, 2.093, 24.333], [-6.736, 1.246, 24.333], [0.068, 6.325, 24.333], [-2.568, 5.478, 24.333], [-5.204, 4.632, 24.333]]}, "work_of_adhesion_is_capped": "The calculated work to part is larger than the metal's own work of cohesion, so the work of adhesion is the latter. The work to part is the interface's, and a margin of under about 0.1 J/m² doesn't settle which would break first.", "notes_on_the_results": {"warnings": ["By PET-MAD's energies of known phases, these two would react, by 0.13 eV an atom. This is their contact before any new phase has grown."]}, "run_times": ["search of a film's placings with PET-MAD (80 atoms): 94 s on 16 vCPUs (AMD EPYC).", "r²SCAN+rVV10 relaxation of a slab, 5 runs (32 to 80 atoms): 53 to 265 s each on 16 vCPUs (AMD EPYC, Intel Xeon)."]}